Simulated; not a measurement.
{"formula": "Yb2V2O7", "space_group": "Fd-3m", "property": "plasma frequency and Fermi velocity", "method": {"name": "r²SCAN+U (U = 1 eV on V)", "program": "The DFT code and BoltzTraP2 26.3.1", "known_error": "In our tests on 28 metals, its plasma frequencies missed the measured ones by 13% in the median and were mostly too high, most of all in the magnets Fe and FeSn, at 1.7 and 2.6 times the measured."}, "notes": ["BoltzTraP2 interpolated the bands from 84 irreducible k-points. The sums over the Fermi surface are at 300 K, without spin–orbit coupling. The plasma frequency is Drude's, unscreened. All electrons are taken to have one mean free path λ, which isn't calculated. Correlations that make electrons heavier are left out.", "These figures depend on the U, and this method can leave a real Mott insulator metallic.", "These are the figures of the magnetic order that is given, and can change much with that order.", "The remaining notes are on the crystal's structure and ground state.", "One compound that might be among its lowest competing phases, Yb₂V₃O₉ (structure by analogy, space group P1, with 28 atoms in its primitive cell), went uncalculated, so the energy above the hull may be too low.", "A real form can lie above another if it is made at high pressure or temperature. DFT can also misrank two forms, as r²SCAN puts rutile above anatase, and hcp Co above bcc.", "r²SCAN binds trivalent Yb too weakly, by about 0.6 eV for each Yb atom beyond its usual error, and divalent YbCl₂ by 0.4, in our tests against measurement. It also puts Yb's filled 4f levels too high, which narrows the gap of a compound of divalent Yb or closes it.", "r²SCAN+U can choose the wrong magnetic order, or give one to a crystal that really has none."], "caution": "The crystal's structure or ground state is in some doubt; see the notes after the results.", "values": {"plasma_frequency_eV": 0.36, "rms_fermi_velocity_1e5_m_per_s": 0.38, "resistivity_times_mean_free_path_1e-16_ohm_m2": 170, "spin_polarisation_of_current_percent": 100}, "structure": {"origin_choice": 2, "cell": {"a": 9.922}, "sites": [["Yb", "16c", 0, 0, 0], ["V", "16d", 0.5, 0.5, 0.5], ["O", "8a", 0.125, 0.125, 0.125], ["O", "48f", 0.419, 0.125, 0.125]], "relaxed_in": "r²SCAN+U (U = 1 eV on V)", "starting_structure": "a calculated one from the Materials Project"}, "ground_state": {"method": "r²SCAN+U", "program": "dft", "energy_above_hull_meV_per_atom": 23, "magnetic_order": "ferrimagnetic", "kind_of_order_is_decided_in_this_method": false}, "notes_on_the_results": {"notes": ["The mean plasma frequency is 0.00 eV for the spin of the positive moments and 0.36 eV for the spin of the negative moments, which add in squares. In these sums the two spins have 0.00 and 0.37 states per eV and atom. With one relaxation time, the current's spin polarisation is 100%, in favour of the spin of the negative moments.", "The remaining notes are on the crystal's structure and ground state.", "Another structure of this formula, one built by analogy with a form of Ca₂V₂O₇, in space group P-1, lies 12 meV per atom below the crystal.", "The magnetic order is undecided, since the lowest states are too close to rank with confidence.", "The crystal comes out as a metal with its U, which suits insulators: a U favours moments, and an order of charges or orbitals that would open a gap can be missed.", "Spin–orbit coupling takes the ground state's density of states at the Fermi level from 0.55 to 0.90 per eV per atom. So large a change may come from a sharp peak, and is then unreliable."]}, "run_times": {"this_property": ["r²SCAN+U single point with band energies, 7 runs (22 atoms, 432 k-points, spin-polarised): from 50 s (bands at 20 k-points) to 84 s (bands at 160 k-points) on 16 vCPUs (AMD EPYC), summing to 7.9 min.", "BoltzTraP2, band interpolation and Boltzmann transport, 3 runs (22 atoms, 10 bands): from 5 s (20 irreducible k-points) to 6 s (84 irreducible k-points) on 4 vCPUs (AMD EPYC), summing to 16 s.", "Together these used 2.1 vCPU-hours."]}}